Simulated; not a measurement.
{"fragment": "MoOCl3", "formula": "MoOCl3", "covered_by": "C2H5*, 4 in the cell, or 3.6 a nm²", "face": "Mo(110)", "about": "Part of a network of reactions for the thermal atomic layer deposition of Mo on itself. The slab was cut from the crystal at rev-vdW-DF2's lattice (a = 3.149 Å), and is 6.7 Å thick, with its lowest 50% of atoms held. In rev-vdW-DF2's tests of this slab with Cl, CO and an adatom, a finer k-mesh than the energies' moved an energy of adsorption by up to 0.03 eV (1.5%), a wider cell (where the site was the same) by 0.02 eV (0.8%), and more held layers by 0.02 eV (0.9%), where the percentages are of those energies' mean size. ", "method": "Plane-wave PAW DFT in our DFT code. rev-vdW-DF2 made the structures and vibrations, from starts that learned potentials proposed, and r²SCAN+rVV10, optB88-vdW and RPBE are single points on those structures. optB88-vdW is close kin to rev-vdW-DF2, so their agreement shows little. RPBE has no dispersion, so it binds large fragments too weakly, to the slab and to each other. A star marks what is adsorbed. Energies are electronic, with no zero-point energy unless they say so. PET-MAD ran with D3 dispersion. The slab is Mo64, with its lowest 32 atoms held, in a cell of 1.12 nm² by 25 Å, with a dipole correction. Its k-mesh is 2×2 shifted for structures and 3×3 for energies, which are extrapolated from a Gaussian smearing of 0.2 eV. Each energy had a search for lower electronic states. rev-vdW-DF2's also tested for a magnet, and the other methods have spin only where it found one. In a bond or a structure the slab's atoms are marked (s) and the layer's (l), and z is from the slab's highest atom under the layer alone. Atoms count as bonded within 1.22 times the sum of their covalent radii plus 0.1 Å, and hollows of different stacking aren't told apart. Wavenumbers are with the slab held still, so by the reduced mass the stretch of a bond to one of its atoms is too low, by up to about half where that atom is much the lighter. The layer is held still too, so the stretch of a heavy atom's bond to one of its light atoms can be several times too low. The layer's copies are spectators, and whatever the equation names is added to them. Every structure has that same count, which stay whole on the slab but are arranged anew, and its energy is taken against the layer alone, as its own search arranged it, which needn't be the lowest way. What is added can squeeze the spectators into the rest of a small cell, which can cost more than on a wide face at this coverage. Only a metal atom that is added, bare or in a complex, may bond to spectators, and not if one of its ligands is their like. Any other bond to one counts as another species, and so as another step. Whether such a layer would form, or last at a process's temperature, isn't tested here.", "the_layer_alone_in_rev-vdW-DF2": {"copies_by_their_bonds": {"C to 1 Mo; C to 3 Mo; H to 1 Mo (×3)": 4}}, "known_errors": ["Against 9 binding energies of H, O and small molecules on Ru, Rh and Ir, derived from measurements, the mean absolute error was 0.33 eV (29% of the mean size) in rev-vdW-DF2, 0.49 (43%) in r²SCAN+rVV10, 0.33 (29%) in optB88-vdW and 0.29 (25%) in RPBE. In rev-vdW-DF2, all of them were too strong. RPBE's error is mostly that of NH₃ and two alkanes, which it binds too weakly or not at all. In rev-vdW-DF2, 7 differences between them of over 0.2 eV (0.61 on average) were 25% off, and 100% had the right sign. So rev-vdW-DF2 missed our pass mark (0.2 eV and 25%, with differences under 50% off and 85% right in sign). Trends between faces are barely tested. No measured case had a halogen, a precursor or a large ligand, or was on Mo or a compound.", "In all 26 whole reactions that were checked against tabulated enthalpies (of metal halides, carbonyls and RuO₄), all four methods put the way from the gaseous precursor to the film too far uphill, by a mean 1.6 to 1.9 eV a molecule (47% to 57% of the mean size). Their spread doesn't show this error, and how it's shared among the steps is unknown.", "That check is of clean faces. Among spectators only two values were checked, water's binding among O on Ru and CO's barrier to burning among O on Rh (with 0.44 of a layer, against the measured 0.5), and the mean absolute error was 0.18 eV (20% of the mean size) in rev-vdW-DF2, 0.33 (37%) in r²SCAN+rVV10, 0.18 (21%) in optB88-vdW and 0.27 (30%) in RPBE. These are too few for a pass.", "A lower arrangement may exist. A fragment that is no step's reactant has seldom had such a start.", "Of 161 random states and tops on covered faces, a search twice as long from another seed found one lower by over 0.1 eV for 29 (18%), by 1.12 eV at most, and only a higher one for 25. It found one for 1 of the 2 that had none.", "In 14 random cases with no spin in the narrower cells, VASP's r²SCAN+rVV10 gave the saddles' heights over their two ends within 0.008 eV of this program's on average (1.0% of their mean size), and 0.04 eV at worst."], "search": "The learned potential PET-MAD relaxed 56 starts, and then 32 changes to the lowest. The starts brought the free molecule down onto the layer or into a hole in it, or took its poses from the clean face, so a lower form may lie behind a barrier. Some were set aside, as it broke up (7 starts). Another learned potential relaxed the lowest again. DFT relaxed 5 of the proposed structures.", "reaction": "MoOCl3(g) → MoOCl3*", "its_energy_eV": {"covered": {"rev-vdW-DF2": -4.39, "r²SCAN+rVV10": -4.79, "optB88-vdW": -4.53, "RPBE": -2.04, "range": "2.75 eV, 70% of their mean size (0.40 eV without RPBE)", "signs": "agree"}, "clean": {"rev-vdW-DF2": -5.36, "r²SCAN+rVV10": -5.81, "optB88-vdW": -5.28, "RPBE": -3.18}}, "rise_from_the_clean_face_eV": {"rev-vdW-DF2": 0.97, "r²SCAN+rVV10": 1.02, "optB88-vdW": 0.75, "RPBE": 1.14, "range": "0.39 eV, 40% of their mean size (0.27 eV without RPBE)", "signs": "agree"}, "entrance": "PET-MAD pressed the molecule through the layer onto the slab and lifted it off in several ways, and DFT relaxed only the highest point of the lowest one or two, with the height of its centre held and springs that keep its bonds from stretching far, which can raise it. A point whose layer then moved by over 0.8 Å is passed over, so the easiest way in may be lower. It lay 5.2 Å from the slab, and at -0.74 eV against the free molecule in rev-vdW-DF2. So no clear barrier over the gas was seen, but the potential may hide one further in.", "in_rev-vdW-DF2": {"bonded": "Mo to 3 Mo; Cl to 2 Mo (×2); O to 3 Mo", "bonded_on_the_clean_face": "Mo to 4 Mo; Cl to 3 Mo; Cl to 2 Mo (×2); O to 3 Mo", "bonds_to_the_slab_Å": {"Mo1–Mo(s)": [2.43, 2.65, 2.87], "Cl2–Mo(s)": [2.66, 2.69], "Cl4–Mo(s)": [2.6, 2.7], "O5–Mo(s)": [2.07, 2.12, 2.26]}, "own_bonds_Å": {"Mo1–Cl2": 2.42, "Mo1–Cl3": 2.35, "Mo1–Cl4": 2.53, "Mo1–O5": 2.14}, "bader_charge_e": -1.99, "bader_charges_e": {"Mo1": 0.93, "Cl2": -0.6, "Cl3": -0.61, "Cl4": -0.59, "O5": -1.12}, "work_function_eV": {"the_layer_alone": 3.19, "with_it": 4.07}, "wavenumbers_cm-1": "55 61 93 116 135 146 157 165 199 229 300 324 352 378 463", "to_the_nearest_spectators_Å": ["Cl2–H(l) 2.48", "O5–H(l) 2.60", "Cl4–H(l) 2.64"], "structure_Å": "Mo1 0.00 0.00 1.95; Cl2 -2.40 0.11 2.25; Cl3 0.45 1.61 3.61; Cl4 2.35 -0.90 2.20; O5 -0.36 -2.01 1.32; Mo(s) -1.72 -1.19 -0.01; Mo(s) 0.17 1.34 -0.06; Mo(s) 1.12 -1.33 -0.04; Mo(s) -2.66 1.34 -0.09; Mo(s) 3.71 -1.27 -0.10; Mo(s) -0.76 -3.79 -0.03; H(l) -4.78 0.75 1.92; H(l) -0.89 -4.43 2.11; H(l) 3.03 -3.24 3.22"}, "doubts": ["Some of these results are doubtful; see the notes after them."], "notes_on_the_results": {"doubts": ["On PET-MAD 7 of 56 starts of MoOCl3* broke up, so it may split where it reaches the slab, as most of those starts put it in a ready hole in the layer. Its state is only the lowest that stayed whole.", "In rev-vdW-DF2 1 of 5 starts of MoOCl3* on the clean face didn't stay as they were. The lowest of those became MoOCl2* + Cl*, 0.23 eV below the given state, which may be short-lived.", "On PET-MAD 60 of 64 starts of MoOCl3* on the clean face broke up, so it may split as it lands. Its state is only the lowest that stayed whole."]}, "run_times": ["a search for a fragment's layers with the learned potential PET-MAD (141 atoms): 2,968 s on 16 vCPUs (AMD EPYC).", "anneals by molecular dynamics, and relaxations with a learned potential, and not DFT (92 atoms): 131 s on one shared H100.", "relaxations with a learned potential, and not DFT, 2 runs (92 to 97 atoms): 1 to 2 s each on one shared H100.", "rev-vdW-DF2 relaxation of a slab in our DFT code, 9 runs (92 to 97 atoms): 65 to 276 s each on 16 vCPUs (AMD EPYC, Intel Xeon).", "rev-vdW-DF2 single point on a slab in our DFT code, with a search for lower electronic states, 7 runs (92 to 97 atoms): 41 to 578 s each on 16 vCPUs (AMD EPYC, Intel Xeon).", "a search for a fragment's poses with the learned potential PET-MAD (69 atoms): 358 s on 16 vCPUs (AMD EPYC).", "a search for a fragment's poses among spectators with the learned potential PET-MAD (97 atoms): 2,003 s on 16 vCPUs (Intel Xeon).", "r²SCAN+rVV10 single point on a slab in our DFT code, with a search for lower electronic states, 4 runs (92 to 97 atoms): 171 to 746 s each on 16 vCPUs (AMD EPYC, Intel Xeon).", "optB88-vdW single point on a slab in our DFT code, with a search for lower electronic states, 4 runs (92 to 97 atoms): 62 to 1,334 s each on 16 vCPUs (AMD EPYC, Intel Xeon).", "RPBE single point on a slab in our DFT code, with a search for lower electronic states, 4 runs (92 to 97 atoms): 38 to 1,170 s each on 16 vCPUs (AMD EPYC, Intel Xeon).", "rev-vdW-DF2 force constants of an adsorbate by finite differences in our DFT code (97 atoms): 758 s on 16 vCPUs (Intel Xeon).", "rev-vdW-DF2 relaxation with a molecule's height held in our DFT code, with the learned potential PET-MAD choosing the steps, 2 runs (97 atoms): 234 to 481 s each on 16 vCPUs (AMD EPYC, Intel Xeon)."]}